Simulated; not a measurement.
{"formula": "Ag7PbP3S12", "space_group": "P2_1/c", "property": "an insulator's quasiparticle gap, as photoemission measures it", "method": {"name": "G₀W₀, starting from the crystal as relaxed in r²SCAN", "program": "dft", "settings": {"start": "r²SCAN"}, "as_run": ["G₀W₀ from r²SCAN, by the DFT code, on the structure that r²SCAN relaxed in the DFT code, with the screening's full dependence on frequency and without spin–orbit coupling or phonons."], "by_quantity": ["band gap, least direct gap: G₀W₀ from r²SCAN"], "in_general": "One step of many-body perturbation theory corrects a starting functional's band edges for screened exchange and correlation. Excitons, phonons and spin–orbit coupling, which usually lower absorption edges, are left out. Started from r²SCAN it averaged 0.1 eV above 24 simple solids' measured gaps, and started from HSE06 0.3, scattering by 0.2. Those tests extrapolated the basis, where this calculation takes the DFT code's correction for it, and their errors needn't hold where compact d or f levels form a band edge. The DFT code calculates the quasiparticle levels. Our own scripts extrapolate them in k-points, apply the DFT code's correction for the incomplete basis, interpolate the corrections onto the crystal's denser bands, and for heavy atoms may estimate spin–orbit coupling from its effect in r²SCAN."}, "notes": ["G₀W₀ from r²SCAN, by the DFT code, on the structure that r²SCAN relaxed in the DFT code, with the screening's full dependence on frequency and without spin–orbit coupling or phonons."], "caution": "Some of these results are doubtful; see the notes after them.", "structure": {"cell": {"a": 10.866, "b": 9.927, "c": 21.347, "beta": 118.97}, "sites": [["Ag", "4e", 0.0213, 0.1072, 0.4258], ["Ag", "4e", 0.0361, 0.6094, 0.5681], ["Ag", "4e", 0.3239, 0.1137, 0.2434], ["Ag", "4e", 0.3332, 0.7075, 0.0838], ["Ag", "4e", 0.356, 0.6378, 0.916], ["Ag", "4e", 0.3821, 0.5143, 0.5302], ["Ag", "4e", 0.3841, 0.1026, 0.7549], ["Pb", "4e", 0.0722, 0.5371, 0.2865], ["P", "4e", 0.0282, 0.7447, 0.4172], ["P", "4e", 0.3135, 0.7476, 0.7311], ["P", "4e", 0.3342, 0.2489, 0.4052], ["S", "4e", 0.0852, 0.2468, 0.6923], ["S", "4e", 0.1083, 0.2467, 0.0433], ["S", "4e", 0.1207, 0.2358, 0.3521], ["S", "4e", 0.1408, 0.5637, 0.4355], ["S", "4e", 0.1756, 0.6041, 0.9597], ["S", "4e", 0.1995, 0.7117, 0.7831], ["S", "4e", 0.241, 0.5824, 0.1673], ["S", "4e", 0.2848, 0.5898, 0.6609], ["S", "4e", 0.3802, 0.0683, 0.871], ["S", "4e", 0.4095, 0.2449, 0.0131], ["S", "4e", 0.4271, 0.0943, 0.3783], ["S", "4e", 0.48, 0.2404, 0.1949]], "relaxed_in": "r²SCAN", "starting_structure": "a measured one from the Crystallography Open Database"}, "values": {"band_gap_by_G₀W₀_from_r²SCAN_in_eV": 2.99, "least_direct_gap_by_G₀W₀_from_r²SCAN_in_eV": 3.0, "excess_of_the_least_direct_gap_over_the_band_gap_by_G₀W₀_from_r²SCAN_in_eV": 0}, "notes_on_the_results": {"notes": ["Band gap by G₀W₀: 2.99 eV, direct, at the zone-boundary point k = (0.5, 0, 0). Other k-points, in another valley or along a flat band, lie so near an edge in energy that whether the gap is direct is too close to tell. Taken at face value, the valence band is about as high at Γ as at the zone-boundary point k = (0.5, 0, 0). Here k is in the reciprocal axes of the conventional cell.", "In r²SCAN, G₀W₀'s two edge states lie 2.03 eV apart. With bare exact exchange in place of r²SCAN's exchange and correlation they would lie 8.8 eV apart, so screening takes back 5.9 eV. The quasiparticles' weights Z are 0.77 at the top and 0.80 at the bottom.", "Convergence: 4 k-points, with the screening and the empty bands cut off at 100 eV, give an unconverged 2.63 eV between the final edge states. Extrapolating the mesh, from 2 and 4 points, changes that by +0.01 eV. The DFT code's own correction for the incomplete basis, taken from two further runs on that finer mesh, one without it and one with it and with the program's own choice of bands and screening cutoff, changes those states' separation by +0.36 eV. The numerical error is about ±0.25 eV, mostly from the basis. That error's share from the basis isn't measured for this crystal, but is taken as 40% of the correction, and at least 0.25 eV.", "The compact d levels of Ag converge very slowly with the basis in GW, so where they form a band edge, the gap rests on the DFT code's correction for that basis, and may be off by a few tenths of an eV. Spin–orbit coupling narrows r²SCAN's gap by 0.28 eV, and with its effect on each edge G₀W₀ would give about 2.72 eV."], "on_the_method": {"caveats": ["The compact d levels of Ag converge very slowly with the basis in GW, so where they form a band edge, the gap rests on the DFT code's correction for that basis, and may be off by a few tenths of an eV.", "The numerical error is about ±0.25 eV, mostly from the basis. That error's share from the basis isn't measured for this crystal, but is taken as 40% of the correction, and at least 0.25 eV."], "uncertainty_of_the_calculation": {"band gap": "0.25 eV"}}}, "run_times": {"this_calculation": ["G₀W₀@r²SCAN quasiparticle energies with their ground state, 2 runs (92 atoms, 5,042 bands, 100 eV screening cutoff): 3.9 min (2 k-points) and 14 min (4 k-points) on 60 vCPUs (AMD EPYC).", "G₀W₀@r²SCAN quasiparticle energies without the basis correction, with their ground state (92 atoms, 4 k-points, 5,042 bands, 100 eV screening cutoff): 15 min on 60 vCPUs (Intel Xeon).", "G₀W₀@r²SCAN quasiparticle energies with the basis correction, with their ground state (92 atoms, 4 k-points, 2,902 bands, 100 eV screening cutoff): 13 min on 60 vCPUs (Intel Xeon).", "r²SCAN+SOC single point with band energies (92 atoms, 8 k-points, with a search for the band edges over many further k-points): 6.9 min on 16 vCPUs (Intel Xeon).", "r²SCAN single point with band energies (92 atoms, 8 k-points, bands at 1 k-point): 39 s on 16 vCPUs (AMD EPYC).", "Together these used 48 vCPU-hours."]}}